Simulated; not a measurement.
{"formula": "Ba4ZnGa3", "space_group": "Pmm2", "property": "phonon-limited electrical resistivity", "method": {"name": "An attempt at harmonic phonons and their coupling to the electrons by linear response in r²SCAN, without spin–orbit coupling", "program": "dft", "known_error": "In our tests, several metals that have been made had an imaginary phonon in PBEsol, and of the 48 that didn't, three had one in r²SCAN."}, "notes": ["The run wasn't on the structure given, but on the one to which it relaxes again in r²SCAN without moments."], "caution": "The crystal's structure or ground state is in some doubt; see the notes after the results.", "structure": {"cell": {"a": 4.606, "b": 5.376, "c": 11.168}, "sites": [["Ba", "1a", 0, 0, 0], ["Ba", "1b", 0, 0.5, 0.4975], ["Ba", "1c", 0.5, 0, 0.7029], ["Ba", "1d", 0.5, 0.5, 0.2025], ["Zn", "1a", 0, 0, 0.3116], ["Ga", "1b", 0, 0.5, 0.8007], ["Ga", "1c", 0.5, 0, 0.3927], ["Ga", "1d", 0.5, 0.5, 0.9002]], "relaxed_in": "r²SCAN", "starting_structure": "a calculated one from the Alexandria database"}, "values": {"resistivity_300K_microohm_cm": null}, "ground_state": {"method": "r²SCAN", "program": "dft", "energy_above_hull_meV_per_atom": 31, "magnetic_order": "ferromagnetic", "kind_of_order_is_decided_in_this_method": false}, "notes_on_the_results": {"notes": ["No value is given. The ground state has moments, which a run in PBEsol didn't keep, and this calculation is of the crystal without them.", "In r²SCAN it has an imaginary harmonic phonon, of 5.0i meV at Γ. The crystal may distort, or be held by its atoms' own motion, or the functional may be wrong. In that phonon, Ga has 86% of the atoms' mean square displacement and Ba 13%. That displacement is 100% along b. Of the mean square motion between Ga and its nearest neighbours (Ga and Zn), nearly all is across the bonds.", "The remaining notes are on the crystal's structure and ground state.", "The magnetic order is undecided, since the lowest states are too close to rank with confidence. DFT often gives a metal weak moments that the real one lacks, so this one's may not be real."]}, "run_times": {"this_property": ["r²SCAN single point, 2 runs (8 atoms): 12 s (40 k-points) and 45 s (336 k-points) on 4 vCPUs (Intel Xeon).", "r²SCAN relaxation (8 atoms, 144 k-points, 4 steps): 20 s on 16 vCPUs (Intel Xeon).", "r²SCAN DFPT electron–phonon coupling with its ground state, Boltzmann resistivity and Eliashberg equations, stopped early after an imaginary phonon (8 atoms, 243 k-points, 9-point q-mesh): 8.9 min on 60 vCPUs (Intel Xeon).", "Together these used 9.0 vCPU-hours."]}}